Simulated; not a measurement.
{"material": "amorphous Al₇₃Ta₂₇ oxide", "nominal_atomic_percent": {"Al": 26.35, "O": 63.9, "Ta": 9.75}, "how_its_cells_were_made": "The learned potential PET-MAD-S 1.6 cooled 6 melts of about 100 atoms (starting temperature 3700 to 4300 K) at 82 to 95 K/ps, with its pressure corrected to DFT's, to 45% of their starting temperature, and then to 300 K in a few ps. VASP, in r²SCAN+rVV10 without spin, then relaxed each glass's atoms and volume at 0 K. Springs kept the hot anions from pairing. So fast a quench leaves more disorder than a real glass has, and the composition may really crystallise or unmix.", "cell": "Number 2 of 6. One cell's values scatter about the glass's.", "atoms_in_the_cell": {"Al": 26, "O": 64, "Ta": 10}, "structure": {"method": "A learned potential's quench, last relaxed in r²SCAN+rVV10 by our DFT code.", "cubic_cell_side_angstrom": 10.538, "positions_angstrom": {"Al": [[2.28, 6.47, 9.99], [4.47, 8.14, 0.52], [1.52, 2.97, 7.65], [1.86, 7.97, 5.7], [6.16, 5.37, 8.3], [10.48, 3.85, 9.68], [1.56, 1.81, 0.67], [5.91, 5.5, 0.77], [7.51, 4.13, 2.64], [3.21, 9.89, 6.83], [3.52, 2.21, 3.17], [4.1, 1.51, 8.7], [2.67, 4.62, 5.12], [7.18, 0.85, 8.95], [1.27, 0.27, 4.28], [5.56, 2.42, 0.88], [8.6, 4.45, 7.51], [0.61, 6.1, 7.42], [3.77, 10.47, 1.89], [3.78, 6.48, 7.16], [2.09, 9.67, 9.81], [8.44, 7.04, 1.61], [6.96, 9.16, 0.8], [10.16, 8.23, 9.68], [3.69, 4.09, 9.46], [6.81, 8.34, 3.94]], "O": [[2.76, 0.62, 3.36], [8.14, 7.51, 4.74], [8.14, 10.28, 1.5], [0.1, 4.45, 0.84], [9.25, 3.37, 6.26], [6.03, 7.5, 10.37], [10.49, 1.52, 1.25], [3.91, 3.14, 4.58], [9.97, 7.13, 2.42], [0.52, 1.5, 7.36], [1.86, 9.87, 5.68], [3.36, 5.34, 3.52], [1.52, 3.49, 5.91], [6.89, 1.76, 10.44], [7.68, 6.12, 8.71], [7.05, 8.75, 6.89], [3.09, 0.04, 8.47], [0.39, 9.68, 3.29], [3.25, 8.14, 6.82], [2.56, 0.33, 0.54], [8.98, 8.44, 8.29], [4.25, 2.46, 10.2], [2.33, 2.89, 1.96], [0.73, 4.49, 8.2], [9.39, 5.97, 6.87], [5.76, 3.97, 1.67], [1.21, 2.57, 9.67], [6.89, 9.69, 9.55], [9.02, 0.78, 9.48], [0.74, 8.85, 0.5], [3.18, 8.73, 2.05], [7.96, 0.73, 7.31], [1.1, 4.6, 3.78], [5.39, 4.78, 9.72], [9.07, 4.12, 3.57], [3.3, 2.96, 8.0], [0.58, 9.63, 8.79], [6.52, 4.6, 4.1], [7.59, 5.54, 1.47], [9.59, 9.78, 6.1], [8.63, 7.93, 0.09], [0.38, 7.74, 6.55], [6.33, 2.04, 5.4], [2.03, 7.66, 3.97], [5.16, 7.68, 4.18], [3.19, 5.71, 8.63], [4.32, 5.08, 6.12], [4.6, 10.46, 6.0], [0.7, 6.85, 9.18], [5.2, 9.66, 1.06], [1.91, 6.61, 1.51], [0.2, 1.64, 4.32], [4.62, 6.6, 1.49], [5.66, 1.1, 8.05], [6.75, 4.28, 7.06], [2.71, 4.81, 0.24], [3.09, 8.13, 9.96], [8.88, 3.7, 9.08], [7.15, 8.07, 2.25], [2.07, 6.08, 6.18], [4.74, 1.46, 2.14], [7.84, 2.48, 2.13], [6.87, 9.99, 4.49], [5.46, 6.9, 7.8]], "Ta": [[9.87, 0.21, 7.77], [8.66, 1.36, 0.92], [9.0, 7.97, 6.31], [1.56, 4.73, 1.91], [6.41, 0.27, 6.08], [3.76, 7.11, 3.15], [5.64, 3.79, 5.43], [10.3, 3.38, 4.75], [7.04, 7.93, 8.68], [0.89, 8.24, 2.29]]}}, "density": {"method": "The volume that VASP's r²SCAN+rVV10 gave after the learned potential's quench.", "known_error": "It was 4% from the measured density (root mean square) in 45 oxide glasses and dense films.", "g_per_cm3": 5.02}, "thermal_conductivity": {"method": "Calculated by the harmonic theory of Allen and Feldman, in r²SCAN+rVV10 without spin, by our plane-wave PAW DFT code. That relaxed the cell's atoms again at its volume, to 0.003 eV/Å, and found its force constants by perturbation theory, at 500 eV and Γ. They were interpolated to 4×4×4 wavevectors, with the long-ranged forces of the Born charges. A mode's diffusivity sums its couplings to the others by the heat flux, and we gave that sum's delta function a Gaussian's standard deviation of 1.4 meV, which is four spacings of the lower half of the modes. The modes have Bose–Einstein statistics, and the structure is frozen at every temperature. Anharmonicity, the long free paths of sound waves, any electrons' heat and a film's interfaces are left out.", "known_error": "It usually reads low, and it failed its check on films. For about 55 bulk oxide glasses at room temperature, it gave a median 0.8 of the measured value, and 0.65 to 1.1 for eight in ten. About a quarter of those were measured as diffusivities, which we multiplied by our own heat capacities. For 19 oxide and nitride films the median was 0.8 too, but that range was 0.5 to 1.6, and it predicted the changes between one laboratory's films no better than assuming none. In–Zn and In–Ga–Zn oxides read 0.45 to 0.75, and no oxide of Hf or Zr could be checked. Other temperatures are nearly unchecked, and the cold values can be much lower still, as Si₃N₄'s was at 100 K.", "at_300_k_w_per_m_k": 0.946, "along_x_y_and_z_at_300_k_w_per_m_k": [0.968, 1.01, 0.856], "by_temperature_w_per_m_k": {"100 K": 0.38, "150 K": 0.584, "200 K": 0.741, "250 K": 0.858, "300 K": 0.946, "400 K": 1.06, "500 K": 1.13, "600 K": 1.17}}, "dielectric_response": {"method": "Perturbation theory in r²SCAN+rVV10 by our DFT code, on a shifted 2×2×2 mesh, with the ions' part from the harmonic modes at Γ. One soft mode can dominate that part in a cell.", "known_error": "These weren't themselves checked against measurements. In 356 oxide cells both constants were a median 2% above those of a method in VASP, whose static constant erred by about 25% against measured oxides. That one was 1.6 to 1.8 times too high for five of nine films with much La or Zr, and only 0.4 to 0.6 of the four highest measured constants, those of Nb₂O₅, SrTa₂O₆, LaLuO₃ and a bismuth borate.", "electronic_dielectric_constant": 3.27, "static_dielectric_constant": 10.8, "mean_born_charges_e": {"Al": 2.98, "O": -2.0, "Ta": 5.05}}, "run_times": ["r²SCAN+rVV10 relaxation, perturbation theory with a field and Allen–Feldman sums in our DFT code (100 atoms): 381 s on 16 vCPUs (AMD EPYC)."]}